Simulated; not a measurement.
{"formula": "Ca3PtGa3Sn2", "space_group": "P-62m", "property": "relaxed structure and formation energy", "method": {"name": "r²SCAN", "program": "dft", "known_error": "On alloys and other crystals with few anions or none in our tests, it missed measured formation enthalpies by 0.05 eV per atom and volumes by 1.5% on average. Its competing phases and elements may have used any of our builds. Put on one zero, their energies agreed within 0.13 meV per atom in nine of ten, but about one magnetic run in fifty ended in another state."}, "notes": ["A learned potential took the relaxation's first steps, and DFT finished it. No distortion of lower symmetry was looked for, except any that an order of spins or orbitals brings, so the crystal may be unstable against one.", "The values with spin–orbit coupling rest on a further run, with no atom moved. All the others leave it out.", "The hull is built from a list of measured and predicted phases of these elements, in the same method. Most of those were relaxed by a learned potential and then loosely by DFT, which in a few left the potential's cell as it was.", "In our tests the cohesive energies of 22 transition metals missed by 0.4 eV per atom on average, and a compound carries its elements' errors in proportion.", "The states at the Fermi level are averaged over about 0.1 eV.", "The formation energy is relative to fcc Ca, fcc Pt, α-Ga and grey Sn.", "Our list of phases has no other structure of this formula, so none was compared.", "r²SCAN puts grey tin, the reference for Sn, about 0.1 eV per atom too far below white tin, the metal (against the real difference in Mehl et al., arXiv:2010.07168). So a metal's formation energy can be about 0.1 eV too high for each Sn atom, as our fit to measured intermetallics also finds, with a wide scatter. That changes its energy above the hull only where elemental Sn is a competing phase."], "structure": {"cell": {"a": 7.246, "c": 4.451}, "sites": [["Ca", "3f", 0.4053, 0, 0], ["Pt", "1a", 0, 0, 0], ["Ga", "3g", 0.7777, 0, 0.5], ["Sn", "2d", "1/3", "2/3", 0.5]], "relaxed_in": "r²SCAN", "before_relaxation": {"source": "a calculated one from the Alexandria database", "space_group": "P-62m", "cell": {"a": 7.279, "c": 4.505}, "sites": [["Ca", "3f", 0.4057, 0, 0], ["Pt", "1a", 0, 0, 0], ["Ga", "3g", 0.7769, 0, 0.5], ["Sn", "2d", "1/3", "2/3", 0.5]]}}, "values": {"formation_energy_eV_per_atom": -0.689, "energy_above_hull_meV_per_atom": 61, "cohesive_energy_eV_per_atom": 3.69, "band_gap_eV": 0.0, "states_at_fermi_level_per_eV_per_atom": 0.25, "unenhanced_sommerfeld_coefficient_mJ_per_K2_per_mol_of_atoms": 0.6, "density_g_per_cm3": 6.25, "volume_Å3_per_atom": 22.49, "magnetic_order": "none", "formation_energy_with_spin_orbit_eV_per_atom": -0.686, "band_gap_with_spin_orbit_eV": 0.0, "states_at_fermi_level_with_spin_orbit_per_eV_per_atom": 0.26, "dimensions_of_bonding": 3, "is_polar": false, "nearest_neighbours_Å": {"Pt–Ga": 2.75, "Ga–Sn": 2.9, "Ca–Pt": 2.94}, "neighbours": {"Ca": "1 Pt at 2.94 Å, 4 Sn at 3.13 Å, 6 Ga (4 at 3.38 and 2 at 3.50 Å) and 4 Ca at 3.81 Å", "Pt": "6 Ga at 2.75 Å and 3 Ca at 2.94 Å", "Ga": "2 Pt at 2.75 Å, 2 Ga at 2.79 Å, 2 Sn at 2.90 Å and 6 Ca (4 at 3.38 and 2 at 3.50 Å)", "Sn": "3 Ga at 2.90 Å and 6 Ca at 3.13 Å"}, "lowest_mixture_of_other_formulas": [{"formula": "CaPtGa3", "space_group": "Cmcm", "share_of_atoms": 0.556, "formation_energy_eV_per_atom": -0.751, "structure_is_by_analogy": true}, {"formula": "CaSn", "space_group": "Cmcm", "share_of_atoms": 0.444, "formation_energy_eV_per_atom": -0.75, "structure_is_from": "the Materials Project"}], "energy_above_that_mixture_meV_per_atom": 61}, "notes_on_the_results": {"notes": ["No moments survive from a start with parallel spins."]}, "run_times": {"relaxation_and_ground_state": ["The learned potential PET-MAD, first guess at the structure, which DFT may not use (9 atoms): 14 s on 4 vCPUs (AMD EPYC).", "r²SCAN single point, 4 runs (9 atoms): from 10 s (200 k-points, light settings) to 22 s (539 k-points) on 4 vCPUs (AMD EPYC), summing to 66 s.", "r²SCAN relaxation (9 atoms, 225 k-points, 5 steps): 22 s on 4 vCPUs (AMD EPYC).", "r²SCAN relaxation (9 atoms, 539 k-points, 4 steps): 13 s on 16 vCPUs (AMD EPYC).", "r²SCAN single point with band energies (9 atoms, 324 k-points, bands at 116 k-points): 16 s on 16 vCPUs (AMD EPYC).", "r²SCAN single point with density of states (9 atoms, 112 k-points, 896-point k-mesh for the density of states): 25 s on 4 vCPUs (AMD EPYC).", "r²SCAN+SOC single point with density of states (9 atoms, 112 k-points, 896-point k-mesh for the density of states): 25 s on 16 vCPUs (AMD EPYC).", "Together these used 23 vCPU-minutes."]}}